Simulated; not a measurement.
{"formula": "NH4CsF2", "space_group": "Pnma", "property": "point defect", "of": {"defect": "interstitial Cs"}, "method": {"name": "HSE06 supercell at one k-point, with the atoms held where r²SCAN left them after a search in PBEsol, and corrected for its size", "program": "VASP 6.6.1, with our DFT code for the band gap and the permittivities, and pydefect 0.10.1 for the correction"}, "notes": ["Charges from +1 to −1 were calculated, in a supercell of 128 atoms whose images lie 11.0 Å apart. There, at one mean-value k-point, away from Γ, VASP relaxed six defect structures with PBEsol, and then, with r²SCAN, the best at each charge that the defect held. A relaxation stops, often at its first step in the second functional, once it is predicted to gain under 4 meV more in the first or 8 meV in the second, and that gain is counted. One that runs out of steps may have up to 50 meV left. The size correction (after Kumagai and Oba) uses a static permittivity of 6.5 to 9.2 by axis.", "Only its likeliest places were calculated, so a lower one may have been missed. Only the nearest neighbours are listed, so longer bonds may be left out.", "The remaining notes are on the crystal's structure and ground state.", "The gap in r²SCAN is typically 20 to 30% too narrow, by our tests."], "caution": "Some of these results are doubtful; see the notes after them.", "values": {"host_band_gap_eV": 7.72, "stable_charges": [1, 0], "transition_levels": [{"charges": "+1/0", "above_valence_band_eV": 7.6, "below_conduction_band_eV": 0.12, "kind": "shallow donor"}]}, "structure": {"cell": {"a": 7.189, "b": 4.139, "c": 13.622}, "sites": [["Cs", "4c", 0.1084, 0.25, 0.1444], ["N", "4c", 0.3574, 0.25, 0.8934], ["H", "4c", 0.2658, 0.25, 0.8331], ["H", "4c", 0.4895, 0.25, 0.8639], ["H", "8d", 0.1698, 0.545, 0.4361], ["F", "4c", 0.1365, 0.25, 0.7398], ["F", "4c", 0.2593, 0.25, 0.4984]], "relaxed_in": "r²SCAN", "starting_structure": "a calculated one from the Materials Project"}, "ground_state": {"method": "r²SCAN", "program": "our DFT code", "energy_above_hull_meV_per_atom": 0, "magnetic_order": "none"}, "notes_on_the_results": {"notes": ["VASP then ran HSE06 on two of the defect's structures and on the perfect cell, with the atoms held. Those are the states that were stable in r²SCAN or might become so, and the hybrid hasn't tested any other charge. The valence-band top is the perfect cell's highest level, moved by r²SCAN's step from its k-point to the true top, and the gap of 7.7 eV is HSE06's by our DFT code.", "As the Fermi level rises through the gap, the defect's charge goes from +1 to 0. (+1/0) is shallow: no deeper state of its electron was found, and a hydrogen-like model with a calculated band mass of 0.51 free-electron masses binds it by roughly 0.12 eV. No negative state was found to be stable in the gap.", "Counting from the valence-band top, the study from r²SCAN's energies, in the same gap, has (+1/0) shallow, about 0.12 eV from the conduction-band bottom by a hydrogen-like model.", "At a charge of +1, it has 7 H at 2.70 to 3.23 Å, 5 F at 2.79 to 2.87 Å, 3 N at 3.10 to 3.15 Å and 1 Cs at 3.41 Å, and one Cs atom has moved 0.8 Å away from it.", "In HSE06 some of the charge is in a band at a charge of 0, so that state is left out.", "These further numbers aren't settled. A state at a charge of 0 isn't counted, since some of the charge is in a band. If it is counted, then by HSE06's own states, at +1 and 0, (+1/0) lies 0.22 eV inside the conduction band. The energy of so spread an electron depends on the cell. At its one k-point, the perfect crystal's lowest empty level lies 0.32 eV above the conduction-band bottom, and the electron gains up to 0.08 eV by exchange with itself.", "A shallow level's depth isn't the hybrid's own, since the model takes its mass and permittivity from the study in r²SCAN. In the study in r²SCAN, one electron traps itself in the perfect crystal by 0.50 eV, which is more than a shallow level here binds it. So it may trap itself beside the defect too, and that level be deeper. HSE06 often makes so wide a gap too narrow, by a few tenths of an eV or, in the widest, by over 2 eV, so levels may lie further from one edge or both than is given, and one just inside the true gap may be missed."], "on_the_method": {"known_error": "This sort of defect wasn't checked systematically, but donors' levels deeper than 0.1 eV were 0.3 eV from measured ones on average, and anion vacancies' 0.5 eV."}}, "run_times": {"this_property": ["Our DFT code, r²SCAN single point (32 atoms, 24 k-points): 13 s on 4 vCPUs (AMD EPYC).", "Our DFT code, r²SCAN single point (32 atoms, 96 k-points): 8 s on 16 vCPUs (AMD EPYC).", "Our DFT code, HSE06 single point with band energies (32 atoms, 18 k-points, bands at 1 k-point): 39 s on 16 vCPUs (AMD EPYC).", "Our DFT code, r²SCAN single point with band energies (32 atoms, 48 k-points, bands at 4 k-points): 22 s on 4 vCPUs (AMD EPYC).", "Our DFT code, r²SCAN DFPT Γ-point phonons, permittivity and Born charges with their ground state (32 atoms, 24 k-points, further k-points of its own for the field's response): 57 s on 16 vCPUs (AMD EPYC).", "pydefect, finite-size charge corrections, 9 runs: 2 to 3 s each on 4 vCPUs (AMD EPYC), summing to 21 s.", "Its runs, timed or not, include those on the perfect crystal, and the semilocal search for the defect's structures."]}}